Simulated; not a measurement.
{"formula": "CaNiZnSi2", "space_group": "I-4m2", "property": "Bader charges", "method": {"name": "r²SCAN, with Bader's analysis of the density", "program": "our DFT code", "known_error": "In our tests on over 100 crystals, our DFT code's and VASP's mean charges of an element differed by 0.01 e in the median, and by about 0.3 e at most, in perchlorates, where our DFT code's match a calculation with all the electrons."}, "notes": ["A Bader charge is not an oxidation state: in a salt it's usually smaller, and in an alloy it also counts how the atoms share the space.", "Our own script averages the atoms' charges, and gives any maximum of the density on a bond between two like atoms of a non-metal or metalloid to those atoms.", "Electrons between the atoms, as in an electride, count as an atom's unless the density has a maximum there."], "structure": {"cell": {"a": 4.008, "c": 10.046}, "sites": [["Ca", "2a", 0, 0, 0], ["Ni", "2c", 0, 0.5, 0.25], ["Zn", "2d", 0, 0.5, 0.75], ["Si", "4e", 0, 0, 0.3814]], "relaxed_in": "r²SCAN", "starting_structure": "a calculated one from the Open Quantum Materials Database"}, "values": {"mean_charges_e": {"Ca": 1.37, "Ni": -0.41, "Zn": 0.03, "Si": -0.49}, "mean_basin_volumes_Å3": {"Ca": 12.8, "Ni": 15.3, "Zn": 14.3, "Si": 19.1}}, "ground_state": {"method": "r²SCAN", "program": "our DFT code", "energy_above_hull_meV_per_atom": 31, "magnetic_order": "none"}, "run_times": {"this_property": ["Our DFT code, r²SCAN single point with Bader charges (5 atoms, 1,125 k-points): 16 s on 4 vCPUs (AMD EPYC)."]}}